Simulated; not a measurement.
{"formula": "La2MgSnO6", "space_group": "P2_1/c", "property": "Seebeck coefficient against doping and temperature", "of": {"carriers": "holes"}, "method": {"name": "Boltzmann equation at a constant relaxation time, on HSE06's bands with spin–orbit coupling, as our own script fitted them to its levels and r²SCAN's", "program": "The DFT code and BoltzTraP2 26.3.1", "known_error": "In our only tests with gaps over 1 eV in r²SCAN, on three oxides and TiCoSb, whose gaps reach 2.2 eV, it fell short of all 14 measured coefficients, typically by a third. Our checks add no k-points between the lines that a note describes, so a value can occasionally be off by several times what they show, above all where many bands cross near an edge, as in a supercell."}, "notes": ["Each mass is that of one parabolic band with as many holes and the same conductivity or Seebeck coefficient.", "The values without an axis are for grains of all orientations side by side. In so low a symmetry the axes are the conductivity's principal ones, which are found anew at each doping and temperature.", "While one sign of carrier conducts, the coefficient depends on how the relaxation time changes with energy, and not on its length. The second set of values has scattering in proportion to the density of states, which in doped crystals missed measurements by more, nearly always falling short, and sometimes had the wrong sign.", "Doping only moves the Fermi level in the static crystal's bands, which is crude at 10²¹ per cm³. Phonon drag and polarons are left out, and whether the crystal can be so doped or so heated isn't calculated.", "The remaining notes are on the crystal's structure and ground state.", "The gap in r²SCAN is typically 20 to 30% too narrow, by our tests."], "caution": "Some of these results are doubtful; see the notes after them.", "values": {"net_doping_per_cm3": [1e+18, 1e+19, 1e+20, 1e+21], "seebeck_coefficient_microvolt_per_K": {"300 K": [554, 358, 185, 118], "600 K": [739, 541, 350, 193], "900 K": [826, 628, 431, 246]}, "seebeck_coefficient_with_scattering_by_density_of_states_microvolt_per_K": {"300 K": [478, 281, 97, -31], "600 K": [610, 412, 217, 47], "900 K": [696, 498, 301, 116]}, "seebeck_coefficient_by_axis_microvolt_per_K": {"best conducting": {"300 K": [551, 355, 181, 105], "600 K": [727, 530, 338, 180], "900 K": [814, 616, 420, 235]}, "second": {"300 K": [541, 345, 169, 146], "600 K": [750, 553, 368, 212], "900 K": [842, 643, 446, 257]}, "third": {"300 K": [576, 381, 212, 102], "600 K": [743, 544, 347, 185], "900 K": [823, 624, 428, 246]}}, "conductivity_over_relaxation_time_1e18_per_ohm_m_s": {"300 K": [0.015, 0.15, 1.3, 7.3], "600 K": [0.0072, 0.072, 0.69, 5.4], "900 K": [0.0045, 0.045, 0.45, 4.0]}, "conductivity_over_relaxation_time_by_axis_1e18_per_ohm_m_s": {"best conducting": {"300 K": [0.019, 0.19, 1.6, 8.6], "600 K": [0.0085, 0.085, 0.81, 6.1], "900 K": [0.005, 0.05, 0.5, 4.3]}, "second": {"300 K": [0.016, 0.16, 1.3, 7.4], "600 K": [0.0069, 0.069, 0.67, 5.7], "900 K": [0.0047, 0.047, 0.47, 4.3]}, "third": {"300 K": [0.011, 0.11, 0.98, 6.0], "600 K": [0.0063, 0.062, 0.6, 4.4], "900 K": [0.0038, 0.038, 0.38, 3.3]}}, "fermi_level_below_the_valence_band_top_eV": {"300 K": [-0.1, -0.04, 0.03, 0.13], "600 K": [-0.3, -0.18, -0.06, 0.07], "900 K": [-0.54, -0.36, -0.18, 0.0]}, "conductivity_mass_in_electron_masses": {"300 K": [1.8, 1.9, 2.1, 3.8], "600 K": [3.9, 3.9, 4.1, 5.2], "900 K": [6.2, 6.2, 6.3, 7.1]}, "seebeck_mass_in_electron_masses": {"300 K": [1.6, 1.6, 1.8, 4.4], "600 K": [3.3, 3.4, 3.5, 4.5], "900 K": [4.4, 4.4, 4.4, 4.7]}, "highest_power_factor_over_relaxation_time_1e10_W_per_m_K2_s": {"300 K": 10, "600 K": 20, "900 K": 24}, "doping_at_that_power_factor_per_cm3": {"300 K": 1e+21, "600 K": 1e+21, "900 K": 1e+21}, "seebeck_coefficient_at_that_power_factor_microvolt_per_K": {"300 K": 118, "600 K": 193, "900 K": 246}, "gap_of_these_bands_eV": 5.78}, "structure": {"cell": {"a": 5.64, "b": 5.732, "c": 9.804, "beta": 124.98}, "sites": [["La", "4e", 0.2389, 0.0412, 0.7496], ["Mg", "2a", 0, 0, 0], ["Sn", "2d", 0.5, 0, 0.5], ["O", "4e", 0.1613, 0.2066, 0.4519], ["O", "4e", 0.245, 0.7097, 0.4507], ["O", "4e", 0.3426, 0.0268, 0.2516]], "relaxed_in": "r²SCAN", "starting_structure": "a calculated one from the Materials Project"}, "ground_state": {"method": "r²SCAN", "program": "dft", "energy_above_hull_meV_per_atom": 0, "magnetic_order": "none"}, "notes_on_the_results": {"notes": ["The bands are r²SCAN's, corrected by a fit to HSE06's own levels at 50 k-points. Near the edges the fit misses a point that is left out of it by about 7 meV, on average.", "The bands have a gap of 5.78 eV, against a gap of 4.81 eV in r²SCAN with spin–orbit coupling. HSE06 places f bands only roughly, so these results would be unreliable if the narrow f bands of La lay near a band edge, which this calculation doesn't tell.", "Within 0.3 eV of their top, the valence bands have maxima at the zone-boundary point k = (0.5, 0, 0) (one valley), at the zone-boundary point k = (0.5, 0.5, −0.5) (one valley, shared by 2 bands, 0.13 eV lower), at the zone-boundary point k = (0.5, 0, −0.5) (one valley, 0.17 eV lower), at the zone-boundary point k = (0.5, 0, 0) (one valley, 0.24 eV lower) and further off at other points. Here k is in the reciprocal axes of the conventional cell. Valleys with a barrier of under 15 meV between them count as one. Where two bands cross, the interpolation can make the crossing look like a valley.", "The sums count the calculated bands' states within 1.2 eV of the band edges, with BoltzTraP2's limit on the Fermi function's argument (fd._FD_XMAX) set to 60. For the second set, our script finds the mean squared velocity at each energy in bins of 0.005 meV, on up to eight randomly shifted k-meshes.", "BoltzTraP2 interpolated the bands from 547 k-points that symmetry leaves distinct, and misses further points near the edges by about 1 meV. The crystal's lattice planes lie up to 8.0 Å apart, so each k-point near a band edge was put on a line of 12 across the zone, at right angles to those planes. As a check, the sums were repeated with lines of half as many, and with a Fourier series that is smoother from one line to the next, each time with other random shifts. That changes the given tables of Seebeck coefficients and conductivities by 5% or less, with a coefficient's size taken as at least 86 μV/K and at most 500.", "The highest power factor is sought among the dopings of 10¹⁷ to 10²¹ per cm³ that give the coefficient the carriers' own sign, and leave the Fermi level within 0.5 eV of the gap. At 300, 600 and 900 K it is still rising at one of those limits.", "The remaining notes are on the crystal's structure and ground state.", "Learned potentials relaxed some other structures of this formula and put them higher, and DFT didn't calculate them, so one may still be lower."]}, "run_times": {"this_property": ["r²SCAN+SOC single point with band energies, 7 runs (20 atoms, 36 k-points): from 13 s (bands at 8 k-points) to 33 s (bands at 51 k-points) on 16 vCPUs (AMD EPYC), summing to 2.9 min.", "Gaussian-process model of a hybrid's correction to the bands, 4 runs: 1 to 3 s each on 4 vCPUs, summing to 7 s.", "HSE06+SOC single point with band energies, 4 runs (20 atoms, 18 k-points, light settings): from 81 s (bands at 9 k-points) to 1.7 min (bands at 12 k-points) on 32 vCPUs (AMD EPYC), summing to 5.8 min.", "r²SCAN+SOC single point with band energies, 5 runs (20 atoms, 36 k-points): from 37 s to 1.8 min (both of those: bands at 75 k-points) on 16 vCPUs (Intel Xeon), summing to 6.3 min.", "BoltzTraP2, band interpolation and Boltzmann transport, 3 runs (20 atoms): from 34 s (19 bands, 355 irreducible k-points) to 40 s (20 bands, 547 irreducible k-points) on 4 vCPUs (AMD EPYC), summing to 1.9 min.", "BoltzTraP2, band interpolation and search for valleys (20 atoms, 20 bands, 179 irreducible k-points): 4 s on 4 vCPUs (AMD EPYC).", "Together these used 5.7 vCPU-hours."]}}